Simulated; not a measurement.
{"formula": "LuFeO3", "space_group": "Pnma", "property": "lattice thermal conductivity", "of": {"temperature_K": 300}, "method": {"name": "the phonons' Boltzmann equation with three-phonon, four-phonon and isotope scattering but none by spins, and wave-like tunnelling between branches, on forces from r²SCAN+U", "program": "The DFT code, phono3py 4.13 and FourPhonon 1.3, with our own scripts for the force constants", "known_error": "In our test of r²SCAN near 300 K on 44 crystals that are bonded in three dimensions, it lay typically 13% above single crystals' measured values and 50% above polycrystals', and one in ten was off by a factor of 2. None of those was a metal or a magnet, or held hydrogen."}, "notes": ["The conductivity is a mean over directions, for the perfect lattice as it is at 0 K, whether or not that survives to this temperature.", "The force constants were fitted to the forces in 70 randomly displaced supercells, with Born charges found by perturbation theory with PBEsol+U, on the crystal as relaxed in that, with a U of 3.5 eV on Fe.", "The forces are those of the antiferromagnetic state that was calculated, at 0 K. Heat that the spins carry is left out, and so is their scattering of phonons. That scattering would lower the lattice's part, above all where the spins are disordered. In our test at 300 K, MnF₂, MnO and MnTe, and NiO and Fe₂O₃ with a U, came out at 0.7 to 1.4 times their measured conductivities, but Cr₂O₃ at 3.4 times.", "The strongest bonds set the cubic forces' share, which says little of a loosely held atom.", "The carriers' medians are weighted by the heat that each mode carries, and that of the free path needn't be the product of the other two. These medians follow whichever modes still carry the heat, so more scattering can raise them.", "Branches are counted from the lowest at each wavevector.", "The phonons' mesh has 315 wavevectors, and a listed mode's share of the heat is that of all its equivalent wavevectors together. The modes nearest Γ also stand for the longer waves that the mesh misses, so their shares, and those of the lowest frequencies, depend on the mesh.", "Tunnelling between branches is in the conductivity, and is left out of the shares of the heat and of the medians.", "An element's sites are numbered in the order in which the structure lists them.", "The heat capacity and the diffusivity too are the vibrations' alone.", "Wavevectors q are in the reciprocal axes of the conventional cell.", "The remaining notes are on the crystal's structure and ground state.", "In our tests on oxides, the gap in r²SCAN with a U missed measured ones by 0.5 eV on average, and was about as often too wide as too narrow.", "r²SCAN+U can choose the wrong magnetic order, or give one to a crystal that really has none."], "structure": {"cell": {"a": 5.553, "b": 7.588, "c": 5.204}, "sites": [["Lu", "4c", 0.0717, 0.25, 0.478], ["Fe", "4a", 0, 0, 0], ["O", "4c", 0.4519, 0.25, 0.6244], ["O", "8d", 0.1933, 0.5633, 0.6896]], "relaxed_in": "r²SCAN+U (U = 2.5 eV on Fe)", "starting_structure": "a measured one from the Crystallography Open Database"}, "values": {"conductivity_W_per_m_K": 4.7, "conductivity_by_axis_W_per_m_K": {"a": 4.9, "b": 4.2, "c": 4.8}, "isotopically_pure_conductivity_W_per_m_K": 4.7, "conductivity_in_100_nm_grains_W_per_m_K": 3.2, "frequency_below_which_heat_is_carried_in_100_nm_grains_cm-1": {"50%": 75, "90%": 307}, "percent_of_heat_by_the_lowest_three_branches_in_100_nm_grains": 52, "lattice_thermal_diffusivity_mm2_per_s": 1.6, "isochoric_heat_capacity_MJ_per_m3_K": 2.99, "heat_carriers": {"median_free_path_nm": 44, "median_speed_km_per_s": 2.9, "median_lifetime_ps": 13, "percent_of_heat_capacity_that_carries_half_the_heat": 0.4}, "frequency_below_which_heat_is_carried_cm-1": {"50%": 59, "90%": 247}, "percent_of_heat_by_frequency_cm-1": {"0 to 50": 36, "50 to 100": 37, "100 to 150": 7, "150 to 200": 4, "200 to 250": 7, "250 to 300": 3, "300 to 350": 1, "350 to 400": 2, "over 400": 4}, "percent_of_heat_by_branch": {"1": 20, "2": 19, "3": 28, "4": 4, "5": 1, "6": 1, "7 to 60": 27}, "modes_that_carry_the_most_heat": [{"branch": 3, "at": "q = (0, 0, 1/9)", "equivalent_wavevectors": 2, "frequency_cm-1": 43, "speed_km_per_s": 5.9, "lifetime_ps": 49, "percent_of_heat": 7.2}, {"branch": 3, "at": "q = (1/7, 0, 0)", "equivalent_wavevectors": 2, "frequency_cm-1": 55, "speed_km_per_s": 6.0, "lifetime_ps": 35, "percent_of_heat": 7.0}, {"branch": 3, "at": "q = (1/7, 1/5, 0)", "equivalent_wavevectors": 4, "frequency_cm-1": 74, "speed_km_per_s": 5.1, "lifetime_ps": 17, "percent_of_heat": 4.3}, {"branch": 3, "at": "q = (1/7, 0, 1/9)", "equivalent_wavevectors": 4, "frequency_cm-1": 67, "speed_km_per_s": 5.4, "lifetime_ps": 12, "percent_of_heat": 3.2}, {"branch": 1, "at": "q = (1/7, 0, 1/9)", "equivalent_wavevectors": 4, "frequency_cm-1": 37, "speed_km_per_s": 3.0, "lifetime_ps": 37, "percent_of_heat": 3.1}, {"branch": 3, "at": "q = (0, 1/5, 1/9)", "equivalent_wavevectors": 4, "frequency_cm-1": 62, "speed_km_per_s": 4.7, "lifetime_ps": 15, "percent_of_heat": 3.1}, {"branch": 2, "at": "q = (1/7, 1/5, 1/9)", "equivalent_wavevectors": 8, "frequency_cm-1": 45, "speed_km_per_s": 2.9, "lifetime_ps": 22, "percent_of_heat": 3.0}, {"branch": 1, "at": "q = (0, 1/5, 0)", "equivalent_wavevectors": 2, "frequency_cm-1": 28, "speed_km_per_s": 3.1, "lifetime_ps": 50, "percent_of_heat": 2.8}], "heat_capacity_weighted_anharmonic_linewidth_percent_of_frequency": 2.7, "cubic_forces_at_classical_thermal_displacements_percent_of_harmonic": 14, "four_phonon_percent_of_heat_carrying_phonons_scattering": 14, "tunnelling_percent_of_conductivity": 10}, "ground_state": {"method": "r²SCAN+U", "program": "dft", "energy_above_hull_meV_per_atom": 0, "magnetic_order": "antiferromagnetic"}, "notes_on_the_results": {"notes": ["The conductivity would be 17% higher without four-phonon scattering, and unchanged in the relaxation-time approximation.", "Our own correction for the longest sound waves, which phono3py's mesh samples poorly, gives 17% of the conductivity.", "The grains' walls are taken to scatter every phonon. The conductivity in grains includes 0.49 W/(m K) of tunnelling, which was calculated again with the walls' scattering added to the modes' widths.", "Tunnelling isn't calculated again for the mean values without four-phonon scattering and with one isotope of each element, but is held at 0.49 W/(m K).", "By the fitted force constants, the lowest optical mode at Γ is 69 cm⁻¹, with 77% of its kinetic energy on Lu and 15% on O (15% on O2); and the lowest mode of the waves that double the cell, at q = (1/2, 0, 1/2), is 53 cm⁻¹, moving the atoms mostly along b, with 78% of its kinetic energy on Lu and 13% on O (12% on O2). A mode can be low because its atoms are heavy, so these shares needn't show which atom is held most loosely.", "A separate calculation of its harmonic spectrum, by frozen waves, found no imaginary mode at its own wavevectors."]}, "run_times": {"this_property": ["Drawing of randomly displaced supercells: 2 s on 4 vCPUs (AMD EPYC).", "r²SCAN+U single point, 74 runs (spin-polarised): from 17 s (80 atoms, 4 k-points) to 65 s (100 atoms, 2×2×2 k-mesh) on 16 vCPUs (AMD EPYC), summing to 41 min.", "PBEsol+U single point (20 atoms, 54 k-points, spin-polarised): 17 s on 4 vCPUs (AMD EPYC).", "PBEsol+U single point (20 atoms, 200 k-points, spin-polarised): 15 s on 16 vCPUs (AMD EPYC).", "PBEsol+U relaxation (20 atoms, 54 k-points, spin-polarised, 5 steps): 15 s on 16 vCPUs (AMD EPYC).", "PBEsol+U single point with band energies, 2 runs (20 atoms, 200 k-points, spin-polarised): 25 s (bands at 35 k-points) and 33 s (bands at 101 k-points) on 16 vCPUs (AMD EPYC).", "PBEsol+U DFPT permittivity and Born charges with their ground state (20 atoms, 72 k-points, further k-points of its own for the field's response, spin-polarised): 78 s on 16 vCPUs (AMD EPYC).", "phono3py and FourPhonon, phonon Boltzmann transport with three-phonon scattering and randomly sampled four-phonon processes, after a fit of force constants to given forces (20 atoms, 315 three-phonon q-points): 4.7 min on 16 vCPUs (AMD EPYC).", "Together these used 13 vCPU-hours."]}}